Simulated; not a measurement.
{"formula": "Ce2MnO4", "space_group": "Fd-3m", "property": "relaxed structure and formation energy", "method": {"name": "r²SCAN+U (U = 1 eV on Ce and 1.7 eV on Mn)", "program": "dft", "known_error": "On oxides and halides of Ce and uranium in our tests, it missed measured formation enthalpies by 0.04 eV per atom on average."}, "notes": ["A learned potential took the relaxation's first steps, and DFT finished it. No distortion of lower symmetry was looked for, except any that an order of spins or orbitals brings, so the crystal may be unstable against one.", "The hull is built from a list of measured and predicted phases of these elements, in the same method. Most of those were relaxed by a learned potential and then loosely by DFT, which in a few left the potential's cell as it was.", "The energies of the metals with a U, and of O₂, F₂ and Cl₂, each have a shift that is fitted to measured formation enthalpies.", "The formation energy is relative to Ce's fitted energy, Mn's fitted energy and O₂'s fitted energy.", "Our list of phases has no other structure of this formula, so none was compared.", "The electrons with a U may settle in several states, and this is the lowest that a search found in this cell. The moment on Ce is the spin alone, without the orbital moment, which opposes the spin and is usually larger.", "In our tests on oxides, the gap in r²SCAN with a U missed measured ones by 0.5 eV on average, and was about as often too wide as too narrow.", "r²SCAN+U can choose the wrong magnetic order, or give one to a crystal that really has none."], "caution": "Some of these results are doubtful; see the notes after them.", "values": {"formation_energy_eV_per_atom": -3.059, "energy_above_hull_meV_per_atom": 224, "band_gap_eV": 0.57, "gap_is_direct": true, "least_direct_gap_eV": 0.57, "density_g_per_cm3": 5.68, "volume_Å3_per_atom": 16.66, "magnetic_order": "antiferromagnetic", "kind_of_order_is_decided_in_this_method": false, "net_moment_μB_per_formula_unit": 0.0, "dimensions_of_bonding": 3, "is_polar": false, "nearest_neighbours_Å": {"Mn–O": 2.18, "Ce–O": 2.4}, "neighbours": {"Ce": "6 O at 2.40 Å [CeO₆ octahedron]", "Mn": "4 O at 2.18 Å [MnO₄ tetrahedron]", "O": "1 Mn at 2.18 Å and 3 Ce at 2.40 Å"}, "shortest_distances_of_other_pairs_Å": {"Ce–Ce": 3.45}, "lowest_mixture_of_other_formulas": [{"formula": "Ce7O12", "space_group": "R-3", "share_of_atoms": 0.775, "formation_energy_eV_per_atom": -3.819, "structure_is_from": "the Materials Project"}, {"formula": "MnO", "space_group": "Fm-3m", "share_of_atoms": 0.163, "formation_energy_eV_per_atom": -1.97, "structure_is_from": "the Materials Project"}, {"formula": "Mn", "share_of_atoms": 0.061}], "energy_above_that_mixture_meV_per_atom": 224}, "structure": {"origin_choice": 2, "cell": {"a": 9.771}, "sites": [["Ce", "16c", 0, 0, 0], ["Mn", "8b", 0.375, 0.375, 0.375], ["O", "32e", 0.2459, 0.2459, 0.2459]], "relaxed_in": "r²SCAN+U (U = 1 eV on Ce and 1.7 eV on Mn)", "before_relaxation": {"source": "a calculated one from the Open Quantum Materials Database", "space_group": "Fd-3m", "origin_choice": 2, "cell": {"a": 9.843}, "sites": [["Ce", "16c", 0, 0, 0], ["Mn", "8b", 0.375, 0.375, 0.375], ["O", "32e", 0.2468, 0.2468, 0.2468]]}}, "notes_on_the_results": {"notes": ["One compound that might be among its lowest competing phases, Ce₁₆O₂₇ (from the Materials Project, space group P1, with 86 atoms in its primitive cell), went uncalculated, so the energy above the hull may be too low.", "Through its 6 O, Ce shares edges with 6 Ce, and corners with 6 Mn. Through its 4 O, Mn shares corners with 12 Ce.", "The lowest calculated mixture of competing phases rests on the fitted energy of Mn, with which that metal's compounds are usually off by 0.1 eV for each of its atoms, and seldom by over 0.3. Alloys and other metal-rich compounds of Mn are left out in r²SCAN+U, and one of them might lower the mixture.", "The magnetic order is undecided, since the lowest states are too close to rank with confidence.", "The gap depends on the order: in r²SCAN+U and on the same k-points, another state, with a net moment of 1.0 μB per formula unit, has a gap that is 0.08 eV narrower.", "Occupations of the f and d shells' natural orbitals, out of 1 for each spin, with U = 1 eV on Ce and 1.7 eV on Mn: Ce, majority 0.96, 0.04 × 3, 0.01 × 3 and minority 0.03 × 3, 0.01 × 3, 0.00; Mn, majority 1.00 × 2, 0.99 × 3 and minority 0.06 × 3, 0.03 × 2.", "The band gap is direct, at Γ."]}, "run_times": {"relaxation_and_ground_state": ["The learned potential PET-OMat, first guess at the structure, which DFT may not use (14 atoms): 8 s on 4 vCPUs (Intel Xeon).", "r²SCAN+U single point, 15 runs (14 atoms, spin-polarised): from 40 s to 2.7 min (both of those: 5×5×5 k-mesh, light settings) on 4 vCPUs (Intel Xeon), summing to 17 min.", "r²SCAN+U single point, 3 runs (spin-polarised): from 30 s to 1.8 min (both of those: 14 atoms, 6×6×6 k-mesh) on 16 vCPUs, summing to 2.8 min.", "r²SCAN+U search for the lowest filling of the orbitals, 2 runs (14 atoms, 16 k-points, spin-polarised, light settings): 34 to 42 s each on 4 vCPUs.", "r²SCAN+U relaxation (14 atoms, 6×6×6 k-mesh, spin-polarised, 5 steps): 37 s on 16 vCPUs (AMD EPYC).", "r²SCAN+U single point with band energies, 2 runs (14 atoms, 6×6×6 k-mesh, spin-polarised): 2.4 min (bands at 95 k-points) and 2.4 min (bands at 4 k-points) on 16 vCPUs (Intel Xeon).", "Together these used 3.4 vCPU-hours."]}}